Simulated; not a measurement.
{"formula": "ZrCoNiIn", "space_group": "F-43m", "property": "magnetic moments under pressure", "method": {"name": "r²SCAN, from cells of slightly less and more volume with the shape and atoms relaxed, at 0 K", "program": "dft", "known_error": "In our tests of r²SCAN on three strongly magnetic metals, the net moment's fall with pressure was within 12% of the measured one in two of them, but three times too small in YFe₂, and in 29 crystals whose d ln m/d ln V was 1 or more, another meta-GGA found no magnetic order in half, and typically differed by a factor of two in the rest."}, "notes": ["The remaining notes are on the crystal's structure and ground state.", "r²SCAN can give a metal moments that are too large, or that the real one lacks, and can choose the wrong order."], "structure": {"cell": {"a": 6.3}, "sites": [["Zr", "4a", 0, 0, 0], ["Co", "4c", 0.25, 0.25, 0.25], ["Ni", "4d", 0.75, 0.75, 0.75], ["In", "4b", 0.5, 0.5, 0.5]], "relaxed_in": "r²SCAN", "starting_structure": "a calculated one from the Alexandria database"}, "values": {"log_moment_slope_with_log_volume": 0.8, "hydrostatic_bulk_modulus_GPa": 145}, "ground_state": {"method": "r²SCAN", "program": "dft", "energy_above_hull_meV_per_atom": 0, "magnetic_order": "ferromagnetic"}, "notes_on_the_results": {"notes": ["With 2% less and more volume (steps of 0.02 in ln V), and the shape and atoms relaxed, in the same magnetic order, the pressure changes by +3.04 and −2.78 GPa, which is a bulk modulus of 145 GPa.", "The integral of the spin density's size, which is 0.61 μB per atom, changes by −1.58% when squeezed and by +1.62% when stretched, so d ln m/d ln V is 0.80. The net moment changes by −0.002 and +0.002 μB per formula unit."]}, "run_times": {"this_property": ["r²SCAN relaxation in a fixed cell, 3 runs (4 atoms, 15×15×15 k-mesh, spin-polarised, 1 step): 11 to 27 s each on 16 vCPUs, summing to 49 s."]}}